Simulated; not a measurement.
{"subject": "Diffusion of Si in place of Hf, with one Hf vacancy, at charge -4, along the (-111) twin boundary of HfO2 (monoclinic)", "series": ["Vacancies, alone or with a guest, diffusing along the (-111) twin boundary of HfO2 (monoclinic), in which the moving element or its charge changes", "Diffusion of Si in place of Hf, with one Hf vacancy, at charge -4, along grain boundaries of HfO2 (monoclinic), in which the boundary changes"], "method": "Plane-wave PAW r²SCAN, at a cutoff of 540 eV, with no spin–orbit coupling, zero-point energy, tunnelling or entropy. The periodic cell has 360 sites and one defect, 11.9 Å from its images. Its size is fixed, as are the atoms at its second boundary, 17.0 Å away on one side and 14.4 Å on the other side. The perfect crystal's cell has 240 sites, and meshes that are about as dense. A learned potential proposed the defect's forms and the hops between them, some of several atoms at once, within about 4.5 Å of the boundary. An optimiser of ours then relaxed on r²SCAN's forces the forms that might be lowest, and the forms and saddles of the lowest routes, aiming at 0.03 eV/Å, on 2 k-points and with a Gaussian smearing of 0.01 eV. Those runs had no spin. For some lesser hop it found only a path that stays under the route's top, and no saddle. Hops in which atoms pass from site to site in a ring round the cell were left out. Each relaxed hop was traced from end to end, in steps that move no atom by more than about 0.7 Å, so a short one may have no points but its ends and its top. No frequencies were calculated. Each energy is a single point on 2 k-points, with a search for lower electronic states, extrapolated from a smearing of 0.01 eV. In the hybrids that search is the program's lighter one. The other methods are such single points on r²SCAN's deciding structures, on 2 k-points, scaled to their own volume of HfO2: HSE06 (510 eV, lengths × 1), DD-PBE0 (510 eV, lengths × 1.001) and PBEsol (510 eV, lengths × 0.9974). Lengths, charges and moments are r²SCAN's. DD-PBE0 is a dielectric-dependent hybrid, whose share of exact exchange, 0.22, is one over r²SCAN's electronic permittivity of the host. The cell's charge is fixed, on a uniform background, with no correction for its images. Levels are means over the k-points, counted from the perfect crystal's valence edge. One with little share near the defect is the host's. The cell's charge bends the bands, and so shifts them by tenths of an eV or more. A route is a chain of hops that carries Si on without end, at least partly along the named direction, and its migration barrier is its highest point over that defect's lowest form. A guest and its vacancy or extra atom travel together, within about half the cell's width, so routes on which they part are left out. Of the host's atoms only Hf was sent from site to site, so forms and routes with antisites weren't sought, though any that turned up count. They could raise or lower the barrier. Each migration barrier counts from the lowest state in its own cell, so where the boundary binds the mover it can have a higher one than the crystal and still carry more.", "known_errors": "In random cases with a gap, a second search, twice as hard and on another potential, changed the easiest direction's value by 0.14 eV on average (10% of the mean value), and by over 0.1 eV in 2 of 12, and the other direction's by 0.05 eV on average (3% of the mean value), and by over 0.1 eV in 1 of 10. In tests, mostly of metals' grain boundaries, a new search in a cell of about twice the area changed the easiest direction's value by 0.15 eV on average (8% of the mean value), and by over 0.1 eV in 7 of 12, and the other direction's by 0.13 eV on average (6% of the mean value), and by over 0.1 eV in 3 of 11. One ordered boundary or interface at 0 K isn't a real one, which is more disordered and has many routes.", "lab_check": "This sort missed its lab check, of migration barriers in oxides. The mean error of r²SCAN was 2.69 eV for 6 measured activation energies, none in HfO₂ (75% of their size, with all of ours too low). Differences between movers in one oxide were off by 2.33 eV, or 166% of their measured size. A measured one can include the cost of forming the defect, which a migration barrier doesn't.", "clean_boundary": {"method": "r²SCAN", "crystal": "monoclinic", "disorientation_deg": 105.09, "energy_J_m2": 0.937, "excess_volume_A": -0.03, "work_of_separation_J_m2": 1.58, "roomiest_hole_radius_A": 2.1, "roomiest_hole_radius_in_the_bulk_A": 2.03, "repeat_in_coincidence_cells": 1, "found_by": "A search of 1,698 trials on interatomic potentials, ranked by the learned PET-MAD, varied the grains' slide, the boundary's number of atoms and its repeat, at the crystal's composition. r²SCAN relaxed the lowest candidates, and this is the lowest of those that ended soundly, or the simplest that ties with it.", "electron's_potential_in_the_upper_grain_over_the_lower_eV": 0.12}, "gap_of_the_perfect_crystal_eV": {"r²SCAN": 4.59, "HSE06": 5.68, "DD-PBE0": 6.15, "PBEsol": 4.0}, "doubts": ["Some of these results are doubtful; see the notes after them."], "in_the_perfect_crystal": [{"defect": "Si in place of Hf, with one Hf vacancy", "searched": {"PET-MAD": {"starts": 73, "forms": 87, "paths": 106}, "r²SCAN": {"forms": 32, "paths": 24}}, "forms": [{"form": "A", "Si": {"neighbours_A": {"O": [1.58, 1.58, 1.66, 1.72]}, "next_atom_beyond_those_A": 2.84, "Voronoi_volume_A3": 7.7, "from_the_nearest_Hf_site_A": 1.87, "Bader_charge_e": 3.32}, "emptiest_Hf_site_before_it_was_emptied": {"neighbours_A": {"O": [2.04, 2.05, 2.14, 2.14, 2.16, 2.24, 2.25]}, "next_atom_beyond_those_A": 3.31, "Voronoi_volume_A3": 9.2}, "nearest_atom_to_that_site_now_A": 1.95, "Si_to_that_A": 1.95, "levels": {"r²SCAN": {"highest_filled": {"eV": 0.16, "share_near_the_defect": 0.57}, "lowest_empty": {"eV": 4.64, "share_near_the_defect": 0.02}}, "HSE06": {"highest_filled": {"eV": 0.18, "share_near_the_defect": 0.56}, "lowest_empty": {"eV": 5.74, "share_near_the_defect": 0.01}}}, "over_the_lowest_form_eV": {"r²SCAN": 0.0}}, {"form": "B", "Si": {"neighbours_A": {"O": [1.64, 1.67, 1.84, 1.84, 1.9]}, "next_atom_beyond_those_A": 2.65, "Voronoi_volume_A3": 6.8, "from_the_nearest_Hf_site_A": 0.46, "Bader_charge_e": 3.28}, "emptiest_Hf_site_before_it_was_emptied": {"neighbours_A": {"O": [2.04, 2.05, 2.14, 2.14, 2.16, 2.24, 2.25]}, "next_atom_beyond_those_A": 3.31, "Voronoi_volume_A3": 9.2}, "nearest_atom_to_that_site_now_A": 2.13, "Si_to_that_A": 4.02, "levels": {"r²SCAN": {"highest_filled": {"eV": 0.61, "share_near_the_defect": 0.85}, "lowest_empty": {"eV": 4.63, "share_near_the_defect": 0.03}}}, "over_the_lowest_form_eV": {"r²SCAN": 1.43}}, {"form": "C", "Si": {"neighbours_A": {"O": [1.66, 1.7, 1.81, 1.84, 1.85]}, "next_atom_beyond_those_A": 3.01, "Voronoi_volume_A3": 7.2, "from_the_nearest_Hf_site_A": 1.29, "Bader_charge_e": 3.29}, "emptiest_Hf_site_before_it_was_emptied": {"neighbours_A": {"O": [2.04, 2.05, 2.14, 2.14, 2.16, 2.24, 2.25]}, "next_atom_beyond_those_A": 3.31, "Voronoi_volume_A3": 9.2}, "nearest_atom_to_that_site_now_A": 2.16, "Si_to_that_A": 2.52, "levels": {"r²SCAN": {"highest_filled": {"eV": 0.35, "share_near_the_defect": 0.7}, "lowest_empty": {"eV": 4.62, "share_near_the_defect": 0.02}}}, "over_the_lowest_form_eV": {"r²SCAN": 1.56}}, {"form": "D", "Si": {"neighbours_A": {"O": [1.66, 1.67, 1.82, 1.82, 1.89]}, "next_atom_beyond_those_A": 2.75, "Voronoi_volume_A3": 6.9, "from_the_nearest_Hf_site_A": 0.5, "Bader_charge_e": 3.29}, "emptiest_Hf_site_before_it_was_emptied": {"neighbours_A": {"O": [2.04, 2.05, 2.14, 2.14, 2.16, 2.24, 2.25]}, "next_atom_beyond_those_A": 3.31, "Voronoi_volume_A3": 9.2}, "nearest_atom_to_that_site_now_A": 2.07, "Si_to_that_A": 3.79, "levels": {"r²SCAN": {"highest_filled": {"eV": 0.55, "share_near_the_defect": 0.79}, "lowest_empty": {"eV": 4.64, "share_near_the_defect": 0.03}}}, "over_the_lowest_form_eV": {"r²SCAN": 2.37}}, {"form": "E", "Si": {"neighbours_A": {"O": [1.68, 1.73, 1.78, 1.81, 1.9]}, "next_atom_beyond_those_A": 2.74, "Voronoi_volume_A3": 7.1, "from_the_nearest_Hf_site_A": 0.44, "Bader_charge_e": 3.29}, "emptiest_Hf_site_before_it_was_emptied": {"neighbours_A": {"O": [2.04, 2.05, 2.14, 2.14, 2.16, 2.24, 2.25]}, "next_atom_beyond_those_A": 3.31, "Voronoi_volume_A3": 9.2}, "nearest_atom_to_that_site_now_A": 2.07, "Si_to_that_A": 3.42, "levels": {"r²SCAN": {"highest_filled": {"eV": 0.33, "share_near_the_defect": 0.83}, "lowest_empty": {"eV": 4.63, "share_near_the_defect": 0.03}}}, "over_the_lowest_form_eV": {"r²SCAN": 2.54}}], "main_hops": [{"hop": 1, "between_forms": ["C", "E"], "atoms_that_move_A": [["Si", 1.1]], "Si_at_the_top": {"neighbours_A": {"O": [1.65, 1.72, 1.75, 1.8]}, "next_atom_beyond_those_A": 2.24, "Voronoi_volume_A3": 7.7, "Bader_charge_e": 3.24}, "levels": {"r²SCAN": {"highest_filled": {"eV": 0.25, "share_near_the_defect": 0.61}, "lowest_empty": {"eV": 4.63, "share_near_the_defect": 0.03}}}, "top_over_its_two_ends_eV": {"r²SCAN": [1.11, 0.13]}, "top_over_the_lowest_form_eV": {"r²SCAN": 2.67}}, {"hop": 2, "between_forms": ["one that isn't listed", "one that isn't listed"], "atoms_that_move_A": [["Hf", 1.68], ["Si", 0.82]], "Si_at_the_top": {"neighbours_A": {"O": [1.65, 1.76, 1.79, 1.81, 1.84]}, "next_atom_beyond_those_A": 2.68, "Voronoi_volume_A3": 6.8, "Bader_charge_e": 3.29}, "levels": {"r²SCAN": {"highest_filled": {"eV": 0.12, "share_near_the_defect": 0.61}, "lowest_empty": {"eV": 4.65, "share_near_the_defect": 0.05}}, "HSE06": {"highest_filled": {"eV": 0.09, "share_near_the_defect": 0.56}, "lowest_empty": {"eV": 5.75, "share_near_the_defect": 0.05}}}, "top_over_the_lowest_form_eV": {"r²SCAN": 3.16}}, {"hop": 3, "between_forms": ["D", "B"], "atoms_that_move_A": [["Hf", 2.46]], "Hf_at_the_top": {"neighbours_A": {"O": [1.9, 2.0, 2.02]}, "next_atom_beyond_those_A": 2.41, "Voronoi_volume_A3": 11.5, "Bader_charge_e": 2.72}, "levels": {"r²SCAN": {"highest_filled": {"eV": 0.5, "share_near_the_defect": 0.78}, "lowest_empty": {"eV": 4.64, "share_near_the_defect": 0.02}}, "HSE06": {"highest_filled": {"eV": 0.5, "share_near_the_defect": 0.78}, "lowest_empty": {"eV": 5.74, "share_near_the_defect": 0.02}}}, "top_over_its_two_ends_eV": {"r²SCAN": [0.84, 1.78]}, "top_over_the_lowest_form_eV": {"r²SCAN": 3.21}}], "lowest_route_in_any_direction": {"hops_in_a_repeat": 14, "repeat_A": 5.29, "highest_hop": 3, "migration_barrier_eV": {"r²SCAN": 3.21, "HSE06": 3.36, "DD-PBE0": 3.32, "PBEsol": 3.08}}}], "at_the_boundary": [{"defect": "Si in place of Hf, with one Hf vacancy", "searched": {"PET-MAD": {"starts": 292, "forms": 422, "paths": 118}, "r²SCAN": {"forms": 43, "paths": 14, "further_tops_looked_at": 7}}, "forms": [{"form": "A", "Si": {"height_A": 1.45, "neighbours_A": {"O": [1.6, 1.63, 1.64, 1.72]}, "next_atom_beyond_those_A": 3.01, "Voronoi_volume_A3": 7.5, "from_the_nearest_Hf_site_A": 0.77, "Bader_charge_e": 3.31}, "emptiest_Hf_site_before_it_was_emptied": {"height_A": 1.01, "neighbours_A": {"O": [2.1, 2.11, 2.13, 2.18, 2.18, 2.2, 2.21]}, "next_atom_beyond_those_A": 3.26, "Voronoi_volume_A3": 9.7}, "nearest_atom_to_that_site_now_A": 2.26, "Si_to_that_A": 3.09, "host_atoms_well_off_their_sites": 1, "levels": {"r²SCAN": {"highest_filled": {"eV": 0.89, "share_near_the_defect": 0.58}, "lowest_empty": {"eV": 4.32, "share_near_the_defect": 0.0}}, "HSE06": {"highest_filled": {"eV": 0.96, "share_near_the_defect": 0.58}, "lowest_empty": {"eV": 5.38, "share_near_the_defect": 0.0}}}, "over_the_lowest_form_eV": {"r²SCAN": 0.0}}, {"form": "B", "Si": {"height_A": 3.15, "neighbours_A": {"O": [1.58, 1.58, 1.67, 1.74]}, "next_atom_beyond_those_A": 2.84, "Voronoi_volume_A3": 7.8, "from_the_nearest_Hf_site_A": 1.86, "Bader_charge_e": 3.32}, "emptiest_Hf_site_before_it_was_emptied": {"height_A": 2.05, "neighbours_A": {"O": [2.05, 2.08, 2.13, 2.18, 2.2, 2.24, 2.25]}, "next_atom_beyond_those_A": 3.19, "Voronoi_volume_A3": 9.5}, "nearest_atom_to_that_site_now_A": 1.93, "Si_to_that_A": 1.93, "levels": {"r²SCAN": {"highest_filled": {"eV": 0.89, "share_near_the_defect": 0.04}, "lowest_empty": {"eV": 4.31, "share_near_the_defect": 0.0}}}, "over_the_lowest_form_eV": {"r²SCAN": 0.56}}, {"form": "C", "Si": {"height_A": 2.23, "neighbours_A": {"O": [1.6, 1.61, 1.72, 1.77]}, "next_atom_beyond_those_A": 3.02, "Voronoi_volume_A3": 8.1, "from_the_nearest_Hf_site_A": 0.98, "Bader_charge_e": 3.29}, "emptiest_Hf_site_before_it_was_emptied": {"height_A": 2.45, "neighbours_A": {"O": [2.03, 2.07, 2.09, 2.11, 2.15, 2.2]}, "next_atom_beyond_those_A": 2.75, "Voronoi_volume_A3": 9.8}, "nearest_atom_to_that_site_now_A": 2.04, "Si_to_that_A": 2.34, "levels": {"r²SCAN": {"highest_filled": {"eV": 0.9, "share_near_the_defect": 0.59}, "lowest_empty": {"eV": 4.32, "share_near_the_defect": 0.0}}}, "over_the_lowest_form_eV": {"r²SCAN": 1.08}}, {"form": "D", "Si": {"height_A": 2.49, "neighbours_A": {"O": [1.6, 1.61, 1.67, 1.74]}, "next_atom_beyond_those_A": 2.69, "Voronoi_volume_A3": 6.9, "from_the_nearest_Hf_site_A": 0.21, "Bader_charge_e": 3.31}, "emptiest_Hf_site_before_it_was_emptied": {"height_A": 2.05, "neighbours_A": {"O": [2.05, 2.08, 2.13, 2.18, 2.2, 2.24, 2.25]}, "next_atom_beyond_those_A": 3.19, "Voronoi_volume_A3": 9.5}, "nearest_atom_to_that_site_now_A": 2.18, "Si_to_that_A": 3.18, "host_atoms_well_off_their_sites": 1, "levels": {"r²SCAN": {"highest_filled": {"eV": 0.84, "share_near_the_defect": 0.59}, "lowest_empty": {"eV": 4.29, "share_near_the_defect": 0.0}}}, "over_the_lowest_form_eV": {"r²SCAN": 2.41}}, {"form": "E", "Si": {"height_A": 2.25, "neighbours_A": {"O": [1.61, 1.67, 1.7, 1.74]}, "next_atom_beyond_those_A": 2.74, "Voronoi_volume_A3": 7.9, "from_the_nearest_Hf_site_A": 0.73, "Bader_charge_e": 3.26}, "emptiest_Hf_site_before_it_was_emptied": {"height_A": 2.56, "neighbours_A": {"O": [2.03, 2.05, 2.16, 2.18, 2.19, 2.2, 2.25]}, "next_atom_beyond_those_A": 3.26, "Voronoi_volume_A3": 9.3}, "nearest_atom_to_that_site_now_A": 2.03, "Si_to_that_A": 3.5, "levels": {"r²SCAN": {"highest_filled": {"eV": 0.87, "share_near_the_defect": 0.59}, "lowest_empty": {"eV": 4.32, "share_near_the_defect": 0.0}}}, "over_the_lowest_form_eV": {"r²SCAN": 2.8}}], "main_hops": [{"hop": 1, "between_forms": ["D", "B"], "atoms_that_move_A": [["Si", 1.74], ["Hf", 1.07], ["O", 0.96]], "Si_at_the_top": {"height_A": 2.46, "neighbours_A": {"O": [1.61, 1.67, 1.8, 1.99, 2.05]}, "next_atom_beyond_those_A": 2.72, "Voronoi_volume_A3": 7.3, "Bader_charge_e": 3.25}, "levels": {"r²SCAN": {"highest_filled": {"eV": 0.88, "share_near_the_defect": 0.16}, "lowest_empty": {"eV": 4.3, "share_near_the_defect": 0.0}}}, "top_over_its_two_ends_eV": {"r²SCAN": [1.04, 2.89]}, "top_over_the_lowest_form_eV": {"r²SCAN": 3.45}}, {"hop": 2, "between_forms": ["E", "C"], "atoms_that_move_A": [["Hf", 3.25]], "Hf_at_the_top": {"height_A": 1.89, "neighbours_A": {"O": [1.94, 1.95, 2.07, 2.08, 2.12]}, "next_atom_beyond_those_A": 2.89, "Voronoi_volume_A3": 11.0, "Bader_charge_e": 2.63}, "levels": {"r²SCAN": {"highest_filled": {"eV": 0.82, "share_near_the_defect": 0.65}, "lowest_empty": {"eV": 4.33, "share_near_the_defect": 0.0}}, "HSE06": {"highest_filled": {"eV": 0.87, "share_near_the_defect": 0.65}, "lowest_empty": {"eV": 5.41, "share_near_the_defect": 0.0}}}, "top_over_its_two_ends_eV": {"r²SCAN": [1.61, 3.34]}, "top_over_the_lowest_form_eV": {"r²SCAN": 4.42}}], "lowest_route_along_[101]": {"hops_in_a_repeat": 18, "repeat_A": {"[101]": 3.5, "normal to [101]": 6.53}, "highest_hop": 2, "migration_barrier_eV": {"r²SCAN": 4.42, "HSE06": 4.4, "DD-PBE0": 4.37, "PBEsol": 4.21}}, "lowest_route_along_the_normal_to_[101]": {"hops_in_a_repeat": 18, "repeat_A": {"[101]": 3.5, "normal to [101]": 6.53}, "highest_hop": 2, "migration_barrier_eV": {"r²SCAN": 4.42, "HSE06": 4.4, "DD-PBE0": 4.37, "PBEsol": 4.21}}}], "result": {"in the perfect crystal": {"migration_barrier_eV": {"r²SCAN": 3.21, "HSE06": 3.36, "DD-PBE0": 3.32, "PBEsol": 3.08}}, "along [101]": {"migration_barrier_eV": {"r²SCAN": 4.42, "HSE06": 4.4, "DD-PBE0": 4.37, "PBEsol": 4.21}}, "along the normal to [101]": {"migration_barrier_eV": {"r²SCAN": 4.42, "HSE06": 4.4, "DD-PBE0": 4.37, "PBEsol": 4.21}}, "easiest_direction_less_the_perfect_crystal_eV": {"r²SCAN": 1.21, "HSE06": 1.04, "DD-PBE0": 1.05, "PBEsol": 1.13}, "agreement": "The methods agree on the sign. In r²SCAN, HSE06, DD-PBE0 and PBEsol the migration barrier is higher along the boundary. They span 0.17 eV, or 14% of the largest. A charged cell gives no segregation energy, so this doesn't say whether the boundary carries more or less than the crystal. A barrier can be higher only because the defect is bound.", "log10_rates": {"about": "The common logarithm of (kT/h) exp(−E/kT), per second, with that migration barrier as E. The prefactor is assumed, and entropies and correlation are left out, so it may be off by a few powers of ten. It's for a defect that is already there.", "at_400_C": {"easiest direction": {"r²SCAN": -19.9, "HSE06": -19.8, "DD-PBE0": -19.6, "PBEsol": -18.4, "spread": 1.5}, "perfect crystal": {"r²SCAN": -10.9, "HSE06": -12.0, "DD-PBE0": -11.7, "PBEsol": -9.9, "spread": 2.1}}, "at_1000_C": {"easiest direction": {"r²SCAN": -4.1, "HSE06": -4.0, "DD-PBE0": -3.9, "PBEsol": -3.2, "spread": 0.9}, "perfect crystal": {"r²SCAN": 0.7, "HSE06": 0.1, "DD-PBE0": 0.3, "PBEsol": 1.2, "spread": 1.1}}}}, "structures": {"of": "Si in place of Hf, with one Hf vacancy, at the boundary, relaxed in r²SCAN", "cell_A": [[10.2331, -6.5272, 0.0], [9.9524, 6.5272, 0.0], [3.0351, 1.2752, 31.4417]], "boundary_at_z_A": 15.72, "symbols": "O O O O O O O O O O O O O O O O O O O O O O O O O O O O O O O O O Hf Hf Hf Hf Hf Hf Hf Hf Hf Hf Hf Hf Hf Hf Hf O O O O O O O O O O O O O O O O O O O O O O O O O O O O O O O O O O O O O O O O O O O O O O O O O O O O O O O O O O O O O O O O O O O O O O O O O O O O O O O O O O O O O O O O O O O O O O O O O O O O O O O O O O O O O O O O O O O O O O O O O O O O O O O O O O O O O O O O O O O O O O O O O O O O O O O O O O O O O O O O O O O O O O O O O O O O O O O O O O O O O O O O O O O O O O O O O O O O O O O O O O O O O O O Hf Hf Hf Hf Hf Hf Hf Hf Hf Hf Hf Hf Hf Hf Hf Hf Hf Hf Hf Hf Hf Hf Hf Hf Hf Hf Hf Hf Hf Hf Hf Hf Hf Hf Hf Hf Hf Hf Hf Hf Hf Hf Hf Hf Hf Hf Hf Hf Hf Hf Hf Hf Hf Hf Hf Hf Hf Hf Hf Hf Hf Hf Hf Hf Hf Hf Hf Hf Hf Hf Hf Hf Hf Hf Hf Hf Hf Hf Hf Hf Hf Hf Hf Hf Hf Hf Hf Hf Hf Hf Hf Hf Hf Hf Hf Hf Hf Hf Hf Hf Hf Hf Hf Si", "lowest_form_A": [[1.64, 0.7, 0.04], [6.51, 3.79, 0.26], [9.49, 5.94, 0.46], [11.15, 6.3, 28.29], [6.61, 3.23, 28.53], [6.54, 7.48, 28.91], [9.45, 7.44, 29.64], [9.53, 3.21, 29.77], [4.9, 4.57, 30.09], [7.65, 5.57, 30.31], [7.56, 2.6, 31.12], [8.37, 0.7, 0.04], [13.23, 3.79, 0.26], [16.22, 5.94, 0.46], [17.88, 6.3, 28.29], [13.34, 3.23, 28.53], [13.27, 7.48, 28.91], [16.18, 7.44, 29.64], [16.26, 3.21, 29.77], [11.63, 4.57, 30.09], [14.38, 5.57, 30.31], [14.29, 2.6, 31.12], [15.1, 0.7, 0.04], [19.96, 3.79, 0.26], [22.94, 5.94, 0.46], [24.6, 6.3, 28.29], [20.07, 3.23, 28.53], [20.0, 7.48, 28.91], [22.9, 7.44, 29.64], [22.98, 3.21, 29.77], [18.35, 4.57, 30.09], [21.11, 5.57, 30.31], [21.02, 2.6, 31.12], [6.44, 1.58, 0.52], [6.33, 5.41, 28.83], [8.05, 1.82, 29.11], [4.75, 2.41, 29.32], [9.6, 5.37, 29.49], [13.17, 1.58, 0.52], [13.06, 5.41, 28.83], [14.78, 1.82, 29.11], [11.48, 2.41, 29.32], [16.33, 5.37, 29.49], [19.9, 1.58, 0.52], [19.79, 5.41, 28.83], [21.51, 1.82, 29.11], [18.21, 2.41, 29.32], [23.06, 5.37, 29.49], [3.47, 3.58, 1.22], [6.69, 5.9, 1.57], [8.0, 2.43, 1.82], [5.22, 1.62, 2.14], [4.48, 5.58, 2.78], [8.43, 4.74, 3.17], [3.01, 1.32, 3.41], [6.25, 3.62, 3.81], [6.91, 1.17, 4.3], [3.44, 3.48, 4.7], [7.95, 6.56, 4.88], [5.13, 5.78, 5.28], [7.98, 3.16, 5.95], [5.18, 2.33, 6.32], [9.68, 5.45, 6.54], [3.0, 1.21, 6.95], [6.87, 5.29, 7.4], [6.92, 1.07, 7.84], [4.7, 4.16, 8.04], [8.61, 3.36, 8.44], [4.73, 0.74, 9.08], [5.15, 6.46, 9.46], [6.43, 3.03, 9.68], [9.69, 5.33, 10.1], [3.63, 2.88, 10.54], [6.86, 5.19, 10.98], [8.17, 1.74, 11.22], [5.38, 0.93, 11.57], [4.63, 4.9, 12.23], [8.63, 4.03, 12.58], [3.22, 0.63, 12.82], [6.47, 2.88, 13.16], [7.06, 0.47, 13.8], [3.53, 2.78, 14.13], [8.23, 5.8, 14.33], [5.28, 5.0, 14.68], [5.37, 2.13, 15.55], [8.04, 3.3, 15.61], [10.15, 4.62, 16.04], [6.93, 6.97, 16.18], [9.74, 6.84, 16.94], [6.5, 4.49, 17.37], [8.74, 1.56, 17.61], [4.66, 2.52, 17.95], [8.65, 4.92, 18.5], [4.73, 5.7, 19.16], [6.9, 2.58, 19.19], [6.92, 6.89, 19.48], [2.99, 2.73, 20.19], [9.7, 7.01, 20.41], [5.19, 3.82, 20.73], [7.95, 4.74, 21.01], [11.84, 7.23, 21.71], [4.71, 1.53, 22.09], [10.13, 5.01, 22.28], [6.88, 2.68, 22.7], [6.2, 5.13, 23.2], [9.65, 2.84, 23.58], [8.38, 6.26, 23.8], [11.17, 7.12, 24.18], [5.1, 3.1, 24.85], [7.91, 3.92, 25.2], [6.63, 7.39, 25.43], [10.1, 5.08, 25.77], [9.41, 7.51, 26.35], [6.16, 5.22, 26.67], [8.36, 2.13, 26.98], [4.42, 2.98, 27.36], [8.37, 5.27, 27.9], [10.2, 3.58, 1.22], [13.42, 5.9, 1.57], [14.73, 2.43, 1.82], [11.94, 1.62, 2.14], [11.2, 5.58, 2.78], [15.16, 4.74, 3.16], [9.74, 1.32, 3.41], [12.98, 3.62, 3.81], [13.64, 1.18, 4.3], [10.17, 3.48, 4.7], [14.68, 6.56, 4.88], [11.86, 5.77, 5.28], [14.71, 3.16, 5.94], [11.91, 2.33, 6.31], [16.41, 5.45, 6.53], [9.72, 1.21, 6.94], [13.6, 5.29, 7.39], [13.65, 1.07, 7.83], [11.42, 4.16, 8.03], [15.34, 3.36, 8.42], [11.46, 0.75, 9.07], [11.89, 6.44, 9.45], [13.16, 3.04, 9.66], [16.43, 5.33, 10.07], [10.35, 2.89, 10.52], [13.61, 5.19, 10.98], [14.9, 1.76, 11.2], [12.1, 0.97, 11.55], [11.43, 4.9, 12.22], [15.36, 4.08, 12.56], [9.9, 0.64, 12.75], [13.14, 2.96, 13.17], [13.82, 0.53, 13.79], [10.3, 2.86, 14.03], [14.95, 5.74, 14.42], [12.1, 5.28, 14.72], [11.99, 2.03, 15.56], [14.79, 2.71, 15.44], [16.83, 4.6, 16.04], [13.52, 6.89, 16.26], [16.53, 6.89, 16.99], [13.22, 4.51, 17.23], [15.34, 1.81, 17.68], [11.34, 2.63, 17.95], [15.36, 4.89, 18.52], [11.46, 5.67, 18.85], [13.56, 2.61, 19.2], [13.61, 6.82, 19.54], [9.68, 2.74, 20.12], [16.41, 6.94, 20.41], [11.88, 3.91, 20.68], [14.69, 4.7, 21.01], [18.57, 7.24, 21.69], [11.41, 1.59, 22.09], [16.87, 4.99, 22.26], [13.58, 2.71, 22.7], [12.94, 5.13, 23.21], [16.4, 2.84, 23.58], [15.12, 6.23, 23.81], [17.9, 7.11, 24.17], [11.82, 3.12, 24.84], [14.64, 3.92, 25.2], [13.36, 7.39, 25.44], [16.83, 5.08, 25.77], [16.14, 7.5, 26.35], [12.89, 5.21, 26.67], [15.09, 2.13, 26.98], [11.14, 2.98, 27.36], [15.1, 5.27, 27.9], [16.93, 3.58, 1.22], [20.15, 5.9, 1.57], [21.46, 2.43, 1.82], [18.67, 1.62, 2.14], [17.93, 5.58, 2.78], [21.89, 4.74, 3.16], [16.47, 1.32, 3.41], [19.71, 3.62, 3.81], [20.36, 1.17, 4.3], [16.9, 3.48, 4.7], [21.41, 6.56, 4.88], [18.59, 5.77, 5.28], [21.44, 3.16, 5.95], [18.64, 2.33, 6.31], [23.14, 5.44, 6.53], [16.45, 1.21, 6.94], [20.33, 5.29, 7.39], [20.37, 1.07, 7.85], [18.16, 4.16, 8.03], [22.07, 3.36, 8.42], [18.17, 0.74, 9.09], [18.61, 6.45, 9.45], [19.89, 3.04, 9.67], [23.15, 5.33, 10.06], [17.08, 2.88, 10.54], [20.35, 5.19, 10.97], [21.64, 1.74, 11.17], [18.8, 0.98, 11.56], [18.14, 4.9, 12.22], [22.1, 4.04, 12.58], [16.63, 0.6, 12.84], [19.91, 2.94, 13.12], [20.52, 0.5, 13.66], [16.95, 2.75, 14.08], [21.61, 5.9, 14.23], [18.82, 5.06, 14.71], [18.87, 2.28, 15.47], [21.6, 2.3, 15.4], [22.99, 4.51, 16.14], [19.16, 7.5, 15.3], [22.73, 6.89, 17.37], [20.41, 5.22, 17.13], [22.12, 1.54, 17.65], [18.2, 2.63, 17.9], [22.19, 4.7, 18.64], [18.23, 5.64, 18.8], [20.37, 2.67, 19.11], [20.35, 6.84, 19.58], [16.46, 2.76, 20.11], [23.09, 6.97, 20.48], [18.66, 3.92, 20.67], [21.4, 4.74, 21.06], [25.3, 7.3, 21.71], [18.16, 1.57, 22.07], [23.62, 5.0, 22.34], [20.33, 2.7, 22.69], [19.66, 5.13, 23.22], [23.12, 2.83, 23.59], [21.84, 6.26, 23.8], [24.63, 7.13, 24.18], [18.56, 3.11, 24.84], [21.37, 3.92, 25.21], [20.08, 7.4, 25.43], [23.56, 5.08, 25.77], [22.86, 7.51, 26.35], [19.62, 5.22, 26.67], [21.82, 2.13, 26.98], [17.88, 2.98, 27.36], [21.83, 5.27, 27.9], [4.76, 5.14, 0.73], [8.28, 4.45, 1.14], [3.26, 1.54, 1.25], [6.41, 5.66, 3.71], [8.2, 2.71, 3.99], [4.96, 2.06, 4.16], [3.21, 5.67, 4.41], [3.18, 3.25, 6.87], [4.94, 0.32, 7.13], [4.92, 6.18, 7.32], [6.68, 3.26, 7.57], [6.67, 0.84, 10.03], [4.9, 4.45, 10.3], [8.38, 3.78, 10.51], [3.44, 0.85, 10.7], [6.55, 4.94, 13.22], [8.41, 2.0, 13.51], [5.16, 1.39, 13.63], [3.43, 2.43, 16.29], [8.11, 5.42, 16.48], [3.42, 5.0, 13.96], [6.71, 2.48, 17.0], [6.63, 4.83, 19.38], [8.42, 1.18, 19.64], [4.93, 1.87, 19.86], [9.88, 4.78, 20.06], [9.89, 7.18, 22.55], [4.93, 3.56, 22.85], [8.15, 4.26, 22.96], [6.39, 7.18, 23.24], [9.88, 3.05, 25.72], [8.14, 5.95, 25.94], [11.38, 6.63, 26.14], [6.4, 3.03, 26.39], [11.49, 5.14, 0.74], [15.01, 4.45, 1.14], [9.99, 1.54, 1.25], [13.13, 5.66, 3.71], [14.93, 2.71, 3.98], [11.68, 2.06, 4.16], [9.94, 5.67, 4.41], [9.9, 3.25, 6.88], [11.67, 0.32, 7.12], [11.65, 6.19, 7.32], [13.4, 3.26, 7.55], [13.38, 0.84, 10.02], [11.64, 4.45, 10.27], [15.13, 3.78, 10.46], [10.15, 0.87, 10.69], [13.37, 4.97, 13.16], [15.05, 2.07, 13.43], [11.82, 1.35, 13.63], [10.15, 4.96, 13.83], [10.11, 2.56, 16.27], [15.06, 5.57, 16.58], [11.7, 5.98, 16.7], [13.4, 2.3, 17.0], [13.39, 4.76, 19.41], [15.14, 1.18, 19.62], [11.63, 1.89, 19.83], [16.66, 4.78, 20.07], [16.63, 7.17, 22.55], [11.62, 3.6, 22.81], [14.89, 4.24, 22.97], [13.12, 7.17, 23.26], [16.61, 3.04, 25.73], [14.87, 5.94, 25.94], [18.11, 6.63, 26.14], [13.11, 3.03, 26.38], [18.22, 5.14, 0.73], [21.74, 4.45, 1.14], [16.72, 1.54, 1.25], [19.86, 5.66, 3.71], [21.66, 2.71, 3.98], [18.41, 2.06, 4.16], [16.67, 5.67, 4.4], [16.64, 3.25, 6.87], [18.4, 0.32, 7.13], [18.38, 6.18, 7.31], [20.14, 3.26, 7.56], [20.1, 0.83, 10.03], [18.37, 4.44, 10.28], [21.86, 3.78, 10.47], [16.88, 0.84, 10.74], [20.13, 4.98, 13.15], [21.82, 2.05, 13.39], [18.6, 1.37, 13.65], [16.9, 4.89, 13.84], [16.83, 2.34, 16.32], [18.45, 6.06, 16.52], [20.17, 2.25, 16.93], [20.16, 4.81, 19.44], [21.9, 1.22, 19.68], [18.38, 1.92, 19.82], [23.47, 4.79, 20.23], [23.34, 7.22, 22.56], [18.37, 3.58, 22.82], [21.61, 4.25, 23.01], [19.85, 7.18, 23.25], [23.34, 3.04, 25.74], [21.59, 5.95, 25.94], [24.84, 6.63, 26.13], [19.84, 3.03, 26.39], [1.93, 5.43, 17.17]], "top_of_the_easiest_route_A": [[1.64, 0.7, 0.04], [6.51, 3.79, 0.26], [9.49, 5.94, 0.46], [11.15, 6.3, 28.29], [6.61, 3.23, 28.53], [6.54, 7.48, 28.91], [9.45, 7.44, 29.64], [9.53, 3.21, 29.77], [4.9, 4.57, 30.09], [7.65, 5.57, 30.31], [7.56, 2.6, 31.12], [8.37, 0.7, 0.04], [13.23, 3.79, 0.26], [16.22, 5.94, 0.46], [17.88, 6.3, 28.29], [13.34, 3.23, 28.53], [13.27, 7.48, 28.91], [16.18, 7.44, 29.64], [16.26, 3.21, 29.77], [11.63, 4.57, 30.09], [14.38, 5.57, 30.31], [14.29, 2.6, 31.12], [15.1, 0.7, 0.04], [19.96, 3.79, 0.26], [22.94, 5.94, 0.46], [24.6, 6.3, 28.29], [20.07, 3.23, 28.53], [20.0, 7.48, 28.91], [22.9, 7.44, 29.64], [22.98, 3.21, 29.77], [18.35, 4.57, 30.09], [21.11, 5.57, 30.31], [21.02, 2.6, 31.12], [6.44, 1.58, 0.52], [6.33, 5.41, 28.83], [8.05, 1.82, 29.11], [4.75, 2.41, 29.32], [9.6, 5.37, 29.49], [13.17, 1.58, 0.52], [13.06, 5.41, 28.83], [14.78, 1.82, 29.11], [11.48, 2.41, 29.32], [16.33, 5.37, 29.49], [19.9, 1.58, 0.52], [19.79, 5.41, 28.83], [21.51, 1.82, 29.11], [18.21, 2.41, 29.32], [23.06, 5.37, 29.49], [3.48, 3.58, 1.22], [6.71, 5.91, 1.56], [8.02, 2.43, 1.81], [5.23, 1.63, 2.14], [4.5, 5.6, 2.77], [8.46, 4.76, 3.16], [3.04, 1.33, 3.41], [6.29, 3.63, 3.8], [6.95, 1.19, 4.29], [3.5, 3.49, 4.69], [7.99, 6.58, 4.86], [5.17, 5.79, 5.26], [8.03, 3.17, 5.94], [5.26, 2.33, 6.32], [9.73, 5.46, 6.52], [3.09, 1.23, 6.96], [6.93, 5.32, 7.37], [6.99, 1.09, 7.89], [4.78, 4.19, 8.02], [8.68, 3.4, 8.4], [4.84, 0.76, 9.2], [5.2, 6.54, 9.4], [6.47, 2.99, 9.67], [9.84, 5.37, 9.94], [3.71, 2.93, 10.59], [6.97, 5.25, 10.65], [8.31, 1.83, 11.1], [5.45, 0.9, 11.95], [4.54, 5.23, 12.01], [8.94, 4.43, 12.35], [3.03, 0.59, 12.78], [6.33, 2.99, 12.95], [7.18, 0.55, 13.89], [3.24, 2.92, 14.19], [8.4, 5.61, 14.5], [5.21, 5.14, 14.88], [5.42, 1.98, 15.1], [7.98, 3.33, 15.87], [10.24, 4.55, 16.26], [6.78, 6.85, 16.23], [9.68, 6.84, 17.03], [6.35, 4.54, 17.39], [8.52, 1.5, 17.51], [4.68, 2.31, 17.81], [8.55, 4.84, 18.58], [4.62, 5.66, 18.98], [6.82, 2.56, 19.14], [6.82, 6.81, 19.56], [2.92, 2.73, 19.99], [9.6, 6.94, 20.45], [5.1, 3.82, 20.68], [7.9, 4.68, 21.06], [11.79, 7.27, 21.69], [4.63, 1.54, 22.06], [10.09, 4.98, 22.3], [6.81, 2.67, 22.7], [6.15, 5.11, 23.2], [9.62, 2.82, 23.59], [8.34, 6.23, 23.8], [11.14, 7.1, 24.17], [5.06, 3.09, 24.84], [7.88, 3.92, 25.21], [6.59, 7.38, 25.43], [10.08, 5.07, 25.76], [9.38, 7.5, 26.34], [6.14, 5.21, 26.67], [8.34, 2.12, 26.97], [4.4, 2.98, 27.35], [8.37, 5.27, 27.89], [10.21, 3.58, 1.22], [13.44, 5.91, 1.57], [14.74, 2.43, 1.81], [11.96, 1.62, 2.13], [11.24, 5.6, 2.78], [15.19, 4.76, 3.16], [9.76, 1.34, 3.41], [13.01, 3.63, 3.79], [13.67, 1.19, 4.3], [10.21, 3.5, 4.68], [14.72, 6.57, 4.89], [11.91, 5.8, 5.28], [14.76, 3.22, 5.92], [11.95, 2.36, 6.29], [16.47, 5.49, 6.54], [9.78, 1.24, 6.93], [13.68, 5.33, 7.43], [13.7, 1.12, 7.78], [11.51, 4.2, 8.0], [15.42, 3.39, 8.38], [11.51, 0.81, 9.08], [12.0, 6.53, 9.46], [13.26, 3.08, 9.63], [16.52, 5.38, 10.08], [10.5, 2.94, 10.51], [13.74, 5.24, 10.95], [15.0, 1.8, 11.15], [12.28, 1.03, 11.55], [11.57, 4.91, 12.21], [15.5, 4.11, 12.49], [10.26, 0.56, 12.84], [13.26, 3.02, 13.17], [13.95, 0.64, 13.87], [9.87, 2.97, 14.2], [15.06, 5.56, 14.46], [12.23, 5.2, 14.76], [12.0, 2.26, 15.46], [14.82, 3.18, 15.87], [16.96, 4.53, 16.14], [13.52, 6.81, 16.28], [16.41, 6.78, 16.91], [13.08, 4.51, 17.36], [15.28, 1.44, 17.61], [11.34, 2.43, 17.93], [15.29, 4.81, 18.55], [11.38, 5.66, 18.93], [13.55, 2.57, 19.18], [13.54, 6.8, 19.55], [9.62, 2.72, 20.08], [16.32, 6.94, 20.43], [11.82, 3.85, 20.68], [14.63, 4.69, 21.04], [18.5, 7.25, 21.69], [11.36, 1.55, 22.09], [16.81, 4.98, 22.29], [13.54, 2.68, 22.7], [12.88, 5.12, 23.19], [16.35, 2.82, 23.59], [15.06, 6.24, 23.8], [17.85, 7.1, 24.17], [11.79, 3.1, 24.84], [14.61, 3.92, 25.2], [13.32, 7.38, 25.43], [16.8, 5.07, 25.76], [16.11, 7.5, 26.35], [12.87, 5.21, 26.67], [15.07, 2.12, 26.98], [11.13, 2.98, 27.35], [15.1, 5.27, 27.89], [16.94, 3.58, 1.22], [20.16, 5.91, 1.57], [21.47, 2.43, 1.81], [18.69, 1.62, 2.13], [17.95, 5.6, 2.78], [21.92, 4.75, 3.16], [16.49, 1.34, 3.4], [19.74, 3.63, 3.79], [20.4, 1.19, 4.29], [16.95, 3.5, 4.68], [21.44, 6.57, 4.88], [18.63, 5.78, 5.28], [21.5, 3.19, 5.92], [18.7, 2.35, 6.29], [23.19, 5.46, 6.53], [16.51, 1.24, 6.9], [20.4, 5.32, 7.41], [20.46, 1.1, 7.79], [18.22, 4.19, 8.02], [22.14, 3.33, 8.38], [18.28, 0.82, 9.05], [18.68, 6.48, 9.46], [19.97, 3.08, 9.63], [23.19, 5.36, 9.85], [17.18, 2.9, 10.5], [20.39, 5.24, 10.93], [21.69, 1.83, 11.14], [18.98, 0.93, 11.58], [18.23, 4.93, 12.24], [22.07, 4.12, 12.46], [16.78, 0.8, 12.76], [19.88, 2.94, 13.16], [20.62, 0.61, 13.96], [16.88, 2.77, 14.21], [21.89, 5.74, 14.4], [18.9, 5.21, 14.74], [18.78, 2.15, 15.54], [21.48, 3.22, 15.81], [23.64, 4.37, 16.56], [20.26, 6.85, 16.25], [23.14, 6.8, 16.82], [19.82, 4.54, 17.35], [22.02, 1.49, 17.55], [18.06, 2.5, 17.98], [21.96, 4.94, 18.58], [18.09, 5.67, 18.9], [20.29, 2.59, 19.2], [20.23, 6.83, 19.57], [16.36, 2.71, 20.13], [23.04, 6.96, 20.46], [18.55, 3.86, 20.69], [21.34, 4.68, 21.06], [25.24, 7.23, 21.71], [18.1, 1.55, 22.09], [23.54, 4.97, 22.28], [20.26, 2.68, 22.71], [19.6, 5.12, 23.21], [23.08, 2.82, 23.58], [21.79, 6.23, 23.8], [24.59, 7.1, 24.18], [18.52, 3.1, 24.84], [21.34, 3.91, 25.21], [20.05, 7.38, 25.42], [23.53, 5.07, 25.76], [22.84, 7.5, 26.35], [19.6, 5.21, 26.67], [21.8, 2.12, 26.97], [17.86, 2.98, 27.36], [21.82, 5.27, 27.89], [4.77, 5.14, 0.74], [8.29, 4.45, 1.14], [3.26, 1.54, 1.26], [6.44, 5.67, 3.71], [8.23, 2.72, 3.99], [5.0, 2.06, 4.17], [3.24, 5.69, 4.41], [3.26, 3.28, 6.86], [5.01, 0.36, 7.21], [4.97, 6.22, 7.3], [6.74, 3.29, 7.58], [6.8, 0.9, 10.09], [5.02, 4.51, 10.25], [8.47, 3.84, 10.45], [3.5, 0.91, 10.79], [7.91, 3.7, 13.83], [3.66, 4.98, 13.69], [3.33, 2.37, 16.19], [8.25, 5.44, 16.61], [4.9, 5.88, 16.71], [6.55, 2.25, 16.92], [6.59, 4.76, 19.45], [8.33, 1.18, 19.66], [4.86, 1.84, 19.81], [9.84, 4.76, 20.12], [9.84, 7.17, 22.57], [4.86, 3.56, 22.82], [8.11, 4.22, 23.01], [6.34, 7.15, 23.27], [9.86, 3.04, 25.74], [8.11, 5.94, 25.95], [11.36, 6.62, 26.14], [6.36, 3.02, 26.39], [11.5, 5.14, 0.75], [15.01, 4.45, 1.14], [9.99, 1.54, 1.26], [13.18, 5.68, 3.72], [14.96, 2.72, 3.98], [11.72, 2.08, 4.16], [9.98, 5.69, 4.41], [9.96, 3.28, 6.86], [11.72, 0.36, 7.14], [11.72, 6.22, 7.32], [13.46, 3.29, 7.52], [13.46, 0.86, 9.96], [11.74, 4.48, 10.24], [15.24, 3.83, 10.39], [10.23, 0.94, 10.78], [13.56, 5.08, 13.11], [15.2, 2.1, 13.19], [12.04, 1.36, 13.61], [10.46, 5.06, 13.84], [10.09, 2.42, 16.27], [14.95, 5.32, 16.48], [11.68, 5.94, 16.77], [13.34, 2.31, 17.0], [13.35, 4.75, 19.44], [15.07, 1.16, 19.68], [11.57, 1.86, 19.86], [16.57, 4.75, 20.1], [16.56, 7.17, 22.56], [11.58, 3.57, 22.83], [14.84, 4.23, 23.0], [13.08, 7.16, 23.26], [16.59, 3.04, 25.74], [14.84, 5.94, 25.95], [18.08, 6.62, 26.14], [13.09, 3.02, 26.39], [18.23, 5.14, 0.75], [21.74, 4.45, 1.14], [16.72, 1.54, 1.25], [19.89, 5.67, 3.72], [21.7, 2.72, 3.98], [18.45, 2.08, 4.15], [16.7, 5.69, 4.42], [16.71, 3.28, 6.84], [18.46, 0.35, 7.12], [18.44, 6.22, 7.34], [20.19, 3.28, 7.53], [20.2, 0.86, 9.97], [18.45, 4.47, 10.26], [21.93, 3.88, 10.38], [17.0, 0.79, 10.72], [20.2, 5.04, 13.13], [21.84, 2.12, 13.21], [18.62, 1.37, 13.63], [17.0, 4.97, 13.88], [16.81, 2.4, 16.36], [21.72, 5.3, 16.5], [18.42, 5.95, 16.69], [20.08, 2.37, 17.02], [20.05, 4.79, 19.45], [21.81, 1.17, 19.66], [18.31, 1.85, 19.88], [23.27, 4.77, 20.1], [23.29, 7.17, 22.57], [18.31, 3.57, 22.83], [21.56, 4.22, 23.01], [19.79, 7.16, 23.26], [23.32, 3.04, 25.73], [21.57, 5.94, 25.95], [24.81, 6.62, 26.15], [19.82, 3.02, 26.39], [5.93, 1.51, 13.5]]}, "notes_on_the_results": {"doubts": ["For Si in place of Hf, with one Hf vacancy, at the boundary: the two grains differ in potential, which draws its charge to one side, and which a real boundary's space charge would partly screen."]}, "run_times": ["search for forms and paths on the learned potential PET-MAD, 3 runs (239 to 359 atoms): 47 to 32,015 s each on 16 vCPUs (AMD EPYC, AMD EPYC 9755).", "r²SCAN relaxations of forms, paths and saddles in the DFT code, 81 runs (239 to 359 atoms): 10 to 747 s each on one H100.", "search for forms and paths on the learned potential PET-MAD, 19 runs (239 to 359 atoms): 3 to 9,713 s each on 8 vCPUs (AMD EPYC, AMD EPYC 9755, Intel Xeon).", "r²SCAN single point, with a search for lower electronic states, in the DFT code, 16 runs (239 to 359 atoms): 27 to 69 s each on one H100.", "HSE06 stresses of the perfect crystal, for its lattice, in the DFT code (12 atoms): 42 s on 16 vCPUs (AMD EPYC).", "HSE06 single point, with a search for lower electronic states, in the DFT code, 5 runs (239 to 359 atoms): 85 to 210 s each on one H100.", "r²SCAN electronic permittivity of the perfect crystal (12 atoms): 29 s on 16 vCPUs (AMD EPYC).", "DD-PBE0 stresses of the perfect crystal, for its lattice, in the DFT code (12 atoms): 34 s on 16 vCPUs (AMD EPYC).", "DD-PBE0 single point, with a search for lower electronic states, in the DFT code, 5 runs (239 to 359 atoms): 97 to 244 s each on one H100.", "PBEsol stresses of the perfect crystal, for its lattice, in the DFT code (12 atoms): 10 s on 16 vCPUs (AMD EPYC).", "PBEsol single point, with a search for lower electronic states, in the DFT code, 6 runs (239 to 360 atoms): 16 to 40 s each on one H100.", "r²SCAN single point, with a search for lower electronic states, in the DFT code (360 atoms): 55 s on one H200.", "HSE06 single point, with a search for lower electronic states, in the DFT code, 2 runs (240 to 360 atoms): 86 to 177 s each on one H200.", "DD-PBE0 single point, with a search for lower electronic states, in the DFT code, 2 runs (240 to 360 atoms): 99 to 208 s each on one H200.", "r²SCAN band edges of the perfect crystal (12 atoms): 5 s on 16 vCPUs (AMD EPYC).", "HSE06 band edges of the perfect crystal (12 atoms): 14 s on 16 vCPUs (AMD EPYC).", "DD-PBE0 band edges of the perfect crystal (12 atoms): 16 s on 16 vCPUs (AMD EPYC).", "PBEsol band edges of the perfect crystal (12 atoms): 4 s on 16 vCPUs (AMD EPYC).", "r²SCAN relaxations of forms, paths and saddles in the DFT code, 41 runs (239 atoms): 140 to 3,315 s each on 16 vCPUs (AMD EPYC 9755, Intel Xeon 6975P-C, Intel Xeon Platinum 8175M, Intel Xeon Platinum 8259CL, Intel Xeon Platinum 8488C).", "PBEsol single point, with a search for lower electronic states, in the DFT code (240 atoms): 21 s on one H200."]}